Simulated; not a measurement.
{"formula": "Li2SbPO2F6", "space_group": "P1", "property": "Mössbauer parameters", "of": {"nucleus": "121Sb"}, "method": {"name": "r²SCAN", "program": "dft", "known_error": "In our tests its isomer shifts missed 16 measured ones by 0.5 mm/s on average, and its quadrupole couplings missed 83 measured ones of various elements, three of them Sb's, by 10% in the median."}, "notes": ["The parameters are for atoms at rest. Velocities are for the γ ray of 37.13 keV. The coupling is eQVzz, for the ground level's tabulated quadrupole moment Q of −543 mb (Stone, IAEA, INDC(NDS)-0833, 2021). A site's number counts its element's sites in the structure's order.", "The isomer shift is against InSb, from the density at the nucleus by a straight line that is fitted to the measured shifts of 16 sites. In our tests that line put InSb itself at +0.47 mm/s, and not at zero. How well it ranks similar crystals hasn't been tested.", "Spin–orbit coupling is left out, which can move the gradients at and beside Sb. In our tests it moved some heavy elements' by next to nothing, and Bi's in Bi₂Se₃ by over half.", "The remaining notes are on the crystal's structure and ground state.", "The gap of a halide in r²SCAN is typically 25 to 35% too narrow, by our tests."], "values": {"sites": {"Sb1": {"isomer_shift_mm_per_s": -5.54, "quadrupole_coupling_mm_per_s": 15.02, "Vzz_1e21_V_per_m2": -34.3, "asymmetry": 0.15, "Vzz_axis": "at 37° to its shortest bond (to F)"}, "Sb2": {"isomer_shift_mm_per_s": -6.31, "quadrupole_coupling_mm_per_s": 13.69, "Vzz_1e21_V_per_m2": -31.2, "asymmetry": 0.44, "Vzz_axis": "at 47° to its shortest bond (to F)"}}, "mean_isomer_shift_mm_per_s": -5.92}, "structure": {"cell": {"a": 5.305, "b": 7.872, "c": 8.089, "alpha": 93.24, "beta": 94.39, "gamma": 94.17}, "sites": [["Li", "1a", 0, 0, 0], ["Li", "1a", 0.0284, 0.5973, 0.5704], ["Li", "1a", 0.2658, 0.3468, 0.2496], ["Li", "1a", 0.55, 0.0577, 0.0415], ["Sb", "1a", 0.5053, 0.8774, 0.7021], ["Sb", "1a", 0.7717, 0.2167, 0.4007], ["P", "1a", 0.3244, 0.7823, 0.2725], ["P", "1a", 0.8866, 0.3436, 0.8458], ["O", "1a", 0.2287, 0.7662, 0.4388], ["O", "1a", 0.512, 0.9226, 0.2413], ["O", "1a", 0.7923, 0.1696, 0.8849], ["O", "1a", 0.9423, 0.3761, 0.6726], ["F", "1a", 0.0346, 0.1423, 0.2124], ["F", "1a", 0.0924, 0.7793, 0.1413], ["F", "1a", 0.1288, 0.3987, 0.9642], ["F", "1a", 0.2817, 1.0014, 0.8895], ["F", "1a", 0.2841, 0.6839, 0.7503], ["F", "1a", 0.4223, 0.6073, 0.2159], ["F", "1a", 0.467, 0.3361, 0.462], ["F", "1a", 0.5764, 0.255, 0.1833], ["F", "1a", 0.7032, 0.8505, 0.9175], ["F", "1a", 0.7099, 0.475, 0.9092], ["F", "1a", 0.7395, 0.7139, 0.6112], ["F", "1a", 0.9613, 0.4341, 0.3588]], "relaxed_in": "r²SCAN", "starting_structure": "a calculated one from the Alexandria database"}, "ground_state": {"method": "r²SCAN", "program": "dft", "energy_above_hull_meV_per_atom": 41, "magnetic_order": "none"}, "notes_on_the_results": {"notes": ["By Löwdin's projections, Sb1's valence shell holds 1.72 s and 1.55 p electrons, of which the p orbital along the axis of Vzz holds 0.69 electrons, and the two across it 0.43 each on average; Sb2's valence shell holds 1.74 s and 1.53 p electrons, of which the p orbital along the axis of Vzz holds 0.67 electrons, and the two across it 0.43 each on average. These counts move charge from anions to cations, so they compare only between sites with like neighbours, and to about 0.03 electron. In our tests such counts followed large changes of a gradient, but not always those of about 10%. In a few test crystals an s electron was worth about −19 mm/s of shift, and a p electron +1."]}, "run_times": {"this_property": ["r²SCAN single point with electric field gradients (24 atoms, 112 k-points): 20 s on 16 vCPUs (Intel Xeon).", "r²SCAN single point (24 atoms, 112 k-points): 41 s on 16 vCPUs (Intel Xeon).", "Together these used 16 vCPU-minutes."]}}